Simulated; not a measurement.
{"formula": "LiZnRhF6", "space_group": "P4_2nm", "property": "band gap", "method": {"name": "HSE06, without phonons or spin–orbit coupling, but for the values that name the coupling", "program": "dft", "known_error": "In our tests on 13 compounds of Ru, Rh or Os without moments, to which it gave under 2.3 eV, HSE06's gap was always wider than the measured one, by 0.35 eV on average."}, "notes": ["If this gap lies between the filled and the empty d levels of Rh, excitations within that shell can absorb light far below it."], "structure": {"cell": {"a": 4.661, "c": 9.249}, "sites": [["Li", "2a", 0, 0, 0], ["Zn", "2a", 0, 0, 0.3302], ["Rh", "2a", 0, 0, 0.6661], ["F", "4c", 0.1945, 0.1945, 0.5022], ["F", "4c", 0.1944, 0.1944, 0.8304], ["F", "4c", 0.1991, 0.1991, 0.1648]], "relaxed_in": "r²SCAN", "starting_structure": "a calculated one from the Materials Project"}, "values": {"band_gap_eV": 4.32, "gap_type": "indirect", "valence_top_at": "Z", "conduction_bottom_at": "A", "least_direct_gap_eV": 4.36, "least_direct_gap_at": "A", "band_gap_with_spin_orbit_eV": 4.24}, "ground_state": {"method": "r²SCAN", "program": "dft", "energy_above_hull_meV_per_atom": 0, "band_gap_eV": 2.41, "magnetic_order": "none"}, "notes_on_the_results": {"notes": ["The gap with spin–orbit coupling is HSE06's, less the 0.08 eV that the coupling takes from the gap in r²SCAN on this structure."]}, "run_times": {"this_property": ["HSE06 single point with band energies (18 atoms, 75 k-points, bands at 5 k-points): 34 s on 16 vCPUs (Intel Xeon).", "r²SCAN+SOC single point with band energies (18 atoms, 75 k-points, with a search for the band edges over many further k-points): 50 s on 16 vCPUs (Intel Xeon).", "Together these used 22 vCPU-minutes.", "Of these, the runs added for a study of the band edges with spin–orbit coupling (methods run: r²SCAN+SOC) used 13 vCPU-minutes.", "A calculation may also rest on runs that weren't added for it."]}}